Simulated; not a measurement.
{"formula": "CoB2O4", "space_group": "C2/c", "property": "surface energy and band edges", "of": {"face": "(1 1 0)", "termination": "O, with B at 0.13 Å beneath it as cut"}, "method": {"name": "r²SCAN+U (U = 2.3 eV on Co) on a slab", "program": "dft"}, "notes": ["The cut breaks 8.6 B–O (1.51 Å) and 8.6 Co–O (2.07 Å) bonds per nm², for the two new faces together.", "In the slab, the orbitals that have a U started from the crystal's own filling. The free atoms were slightly shaken. The outer ions' other fillings weren't searched, and one may lie lower.", "The slab is bare and stoichiometric. A learned potential (PET-OMat) chose its cut and starting positions, from which r²SCAN+U relaxed it.", "The remaining notes are on the crystal's structure and ground state.", "In our tests on oxides, the gap in r²SCAN with a U missed measured ones by 0.5 eV on average, and was about as often too wide as too narrow.", "r²SCAN+U can choose the wrong magnetic order, or give one to a crystal that really has none."], "caution": "Some of these results are doubtful; see the notes after them.", "structure": {"cell": {"a": 9.354, "b": 5.616, "c": 4.429, "beta": 108.42}, "sites": [["Co", "4e", 0, 0.1568, 0.25], ["B", "8f", 0.1865, 0.3922, 0.875], ["O", "8f", 0.139, 0.4131, 0.533], ["O", "8f", 0.1448, 0.1527, 0.9781]], "relaxed_in": "r²SCAN+U (U = 2.3 eV on Co)", "starting_structure": "a calculated one from the Materials Project", "slab": {"atoms": 84, "thickness_A": 14.2, "surface_cell": {"a": 4.43, "b": 10.61, "gamma": 98.0}}}, "values": {"surface_energy_J_per_m2": null, "ionisation_energy_eV": null, "electron_affinity_eV": null}, "ground_state": {"method": "r²SCAN+U", "program": "dft", "energy_above_hull_meV_per_atom": 47, "magnetic_order": "antiferromagnetic"}, "notes_on_the_results": {"notes": ["The slab, or the cell that it's set against, may not have kept the crystal's state of spins and orbitals. So its figures are unreliable, and none is given as a value."], "on_the_method": {"known_error": "None applies, since it gives no value."}}, "run_times": {"this_property": ["The learned potential PET-OMat, first guess at the structure, which DFT may not use (28 atoms): 14 s on 4 vCPUs (AMD EPYC).", "The learned potential PET-OMat, screening and relaxations of candidate slabs, 4 runs: from 1.9 min (at most 96 atoms, 1 face) to 8.8 min (at most 200 atoms, 6 faces) on 16 vCPUs (AMD EPYC), summing to 19 min.", "r²SCAN+U relaxation in a fixed cell, 7 runs (spin-polarised): from 36 s (28 atoms, 60 k-points, 5 steps) to 5.0 min (84 atoms, 8 k-points, cell with vacuum, 7 steps) on 16 vCPUs (AMD EPYC), summing to 14 min.", "r²SCAN+U single point, 8 runs (spin-polarised): from 11 s (28 atoms, 60 k-points) to 87 s (84 atoms, 20 k-points, cell with vacuum) on 16 vCPUs (AMD EPYC), summing to 4.8 min.", "r²SCAN+U single point with band energies (84 atoms, 20 k-points, bands at 46 k-points, spin-polarised, cell with vacuum): 3.5 min on 16 vCPUs (AMD EPYC).", "r²SCAN+U single point with band energies, 2 runs (28 atoms, bands at 1 k-point, spin-polarised): 18 s (30 k-points) and 21 s (36 k-points) on 4 vCPUs (AMD EPYC).", "HSE06 single point with band energies (28 atoms, 30 k-points, bands at 1 k-point, spin-polarised): 73 s on 16 vCPUs (AMD EPYC).", "HSE06 single point (56 atoms, 9 k-points, spin-polarised, cell with vacuum): 96 min on 16 vCPUs (AMD EPYC).", "Together these used 37 vCPU-hours.", "These runs were for 3 cuts of its faces together."]}}